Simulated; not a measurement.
{"material": "amorphous Sr₀.₇Ge₀.₃O₁.₃ on Si", "family": "amorphous insulators on silicon, germanium and other cubic channels", "design": {"channel": "Si", "host": "Sr", "guest": "Ge", "share": 0.3, "nitrogen": 0}, "what": "one cell of amorphous Sr₀.₇Ge₀.₃O₁.₃", "formula": "Sr32Ge14O60", "method": "Quenched from the melt with the learned potential PET-MAD, which also gave the vibrations, and relaxed with its cell in r²SCAN (our DFT code). The gap with vibrations is from one snapshot, so its difference from the gap at rest is noisy. A gap is at Γ. It passes over one filled level for every 20 anions, and up to as many empty ones that are spread over fewer than ten atoms. Our DFT code is version 0.2.0, and VASP is version 6.6.1, in our patched build r10. PET-MAD gives forces in two ways, as the gradient of its energy and by a quicker direct prediction, which needn't agree with it. This cell was quenched with the gradient, and the glasses in the method's own check against measurements with the direct forces. The optical permittivity is from r²SCAN in VASP.", "check_against_measurements": {"summary": "This method failed its check, against internal photoemission from one group on 12 channels and photoemission from seven groups on silicon. Between channels, a change in the insulator's conduction edge over the channel's valence edge was 0.68 eV off (root mean square), where 0.5 was allowed and predicting no change gives 0.70. A change of insulator was 0.69 eV off for electrons, against 0.64, and 0.87 for holes, against 0.92. Without silica, both were about twice as far off as predicting no change. Against internal photoemission, the conduction edges of insulators other than silica lay 0.5 eV too low on silicon, on average, and 0.5 eV too high on germanium. Barriers for holes were 0.7 eV too high on average, and Al₂O₃'s and HfO₂'s on silicon 0.9 to 2.3 eV too high. Nine of the alloy channels weren't compared, SiGe among them. The channel's gap, which the barrier for electrons subtracts, is unchecked, as are the density, the permittivity and the bonds.", "properties": {}}, "caveats": ["By our own rule, a cell is partly crystallised if its cations' strongest Bragg peak is over half a perfect crystal's. Glassy ones have 0.15 to 0.4 of it, and some lie between.", "The hybrid's gaps of these glasses can miss those of real films by about 2 eV either way. Silica's is 9.9 eV against a measured 8.9 (Afanas'ev and Stesmans, 2000)."], "quench_ps": 13.8, "partly_crystallised": false, "density_g_cm3": 4.248, "optical_permittivity_zz": 2.926, "gap_ev": {"r2scan": 3.135, "hse06": 4.132, "dielectric_dependent_pbe0": 5.685, "dielectric_dependent_pbe0_with_vibrations": 5.513}, "cations": {"Ge": {"anions_around": 4.0, "median_bond_angstrom": 1.764}, "Sr": {"anions_around": 5.625, "median_bond_angstrom": 2.52}}, "largest_force_left_ev_angstrom": 0.046, "structure_from_learned_potential": {"lattice_angstrom": [[12.345, 0.0, 0.0], [0.0, 12.345, 0.0], [0.0, 0.0, 12.345]], "sites_fractional": [["O", 0.3209, 0.9968, 0.4735], ["O", 0.6053, 0.2862, 0.2085], ["O", 0.8518, 0.9908, 0.61], ["Sr", 0.3896, 0.118, 0.8533], ["O", 0.4094, 0.1702, 0.071], ["O", 0.2885, 0.5503, 0.9106], ["Sr", 0.942, 0.1456, 0.7032], ["Sr", 0.6021, 0.9283, 0.3405], ["Sr", 0.0424, 0.7949, 0.9502], ["O", 0.4566, 0.9746, 0.9738], ["Sr", 0.7771, 0.1703, 0.1672], ["O", 0.9379, 0.5489, 0.2785], ["O", 0.1842, 0.7555, 0.5811], ["Sr", 0.9679, 0.8442, 0.6706], ["Sr", 0.3052, 0.8795, 0.0689], ["O", 0.1585, 0.1407, 0.1979], ["Ge", 0.706, 0.5118, 0.9574], ["Sr", 0.0398, 0.9847, 0.173], ["O", 0.0867, 0.5425, 0.5752], ["O", 0.1779, 0.6489, 0.388], ["Ge", 0.0803, 0.2017, 0.2999], ["Ge", 0.5045, 0.0613, 0.0777], ["Sr", 0.5783, 0.7076, 0.1192], ["Sr", 0.5172, 0.3417, 0.0449], ["O", 0.2342, 0.7785, 0.9039], ["O", 0.6387, 0.9691, 0.5305], ["Sr", 0.819, 0.1845, 0.4601], ["O", 0.1963, 0.6007, 0.1197], ["O", 0.3309, 0.4174, 0.0995], ["O", 0.9539, 0.1398, 0.2983], ["Ge", 0.0972, 0.6665, 0.507], ["O", 0.1992, 0.1738, 0.8773], ["O", 0.9703, 0.4294, 0.8], ["O", 0.6921, 0.8336, 0.7121], ["Sr", 0.2318, 0.2467, 0.06], ["O", 0.4717, 0.2983, 0.856], ["Ge", 0.233, 0.4979, 0.0323], ["O", 0.1272, 0.9809, 0.9881], ["O", 0.9786, 0.6774, 0.805], ["Ge", 0.097, 0.0711, 0.8817], ["O", 0.8064, 0.5629, 0.7091], ["O", 0.7301, 0.8175, 0.2397], ["O", 0.9344, 0.7936, 0.1328], ["Sr", 0.3074, 0.5807, 0.6044], ["Sr", 0.289, 0.8237, 0.3964], ["Ge", 0.5378, 0.6364, 0.3963], ["Ge", 0.5984, 0.2211, 0.3346], ["O", 0.657, 0.5273, 0.0898], ["O", 0.1296, 0.4075, 0.9922], ["O", 0.3915, 0.2195, 0.6609], ["Sr", 0.6685, 0.271, 0.7616], ["O", 0.5058, 0.5265, 0.3086], ["Sr", 0.4814, 0.386, 0.4793], ["Sr", 0.4746, 0.0612, 0.573], ["O", 0.3158, 0.4264, 0.7162], ["O", 0.4722, 0.9902, 0.1987], ["Sr", 0.3265, 0.0983, 0.3083], ["Sr", 0.2131, 0.1275, 0.5948], ["O", 0.4288, 0.7277, 0.9998], ["O", 0.718, 0.3718, 0.9315], ["O", 0.8657, 0.3547, 0.1789], ["O", 0.5432, 0.402, 0.6691], ["Sr", 0.1363, 0.3762, 0.4788], ["Ge", 0.4262, 0.3425, 0.7286], ["O", 0.6795, 0.6219, 0.4075], ["O", 0.8114, 0.2637, 0.6391], ["O", 0.3066, 0.4436, 0.4519], ["O", 0.6333, 0.1079, 0.0406], ["Sr", 0.7838, 0.7455, 0.8574], ["O", 0.6652, 0.3154, 0.4187], ["Ge", 0.9099, 0.5554, 0.8061], ["Sr", 0.6104, 0.5944, 0.68], ["O", 0.8481, 0.556, 0.9431], ["Sr", 0.5246, 0.8606, 0.8313], ["O", 0.715, 0.8291, 0.0178], ["O", 0.9186, 0.3627, 0.4134], ["O", 0.9094, 0.8919, 0.8531], ["Sr", 0.6952, 0.4555, 0.2726], ["Sr", 0.0776, 0.6935, 0.2276], ["O", 0.6765, 0.059, 0.7515], ["O", 0.3986, 0.7018, 0.7673], ["Sr", 0.1521, 0.3609, 0.7903], ["O", 0.9725, 0.1456, 0.9023], ["Sr", 0.9064, 0.4227, 0.6006], ["O", 0.6342, 0.6031, 0.8772], ["O", 0.9759, 0.7364, 0.4879], ["O", 0.4842, 0.6117, 0.5254], ["O", 0.1077, 0.0091, 0.7484], ["O", 0.4066, 0.9714, 0.7306], ["Sr", 0.9319, 0.3672, 0.9876], ["Ge", 0.3413, 0.6829, 0.8969], ["Sr", 0.8393, 0.702, 0.3588], ["Ge", 0.716, 0.9627, 0.6495], ["O", 0.0804, 0.266, 0.6351], ["Ge", 0.9482, 0.4077, 0.2824], ["O", 0.4854, 0.7547, 0.334], ["Sr", 0.7896, 0.0211, 0.9227], ["O", 0.8446, 0.9944, 0.1155], ["O", 0.686, 0.1086, 0.3262], ["O", 0.082, 0.3472, 0.266], ["Sr", 0.3096, 0.5203, 0.2813], ["Ge", 0.8055, 0.8583, 0.1256], ["O", 0.1638, 0.1883, 0.4128], ["Sr", 0.2577, 0.8617, 0.7235], ["O", 0.1889, 0.8639, 0.2292], ["O", 0.4738, 0.1931, 0.3949]]}, "structure_after_r2scan": {"lattice_angstrom": [[12.279, -0.152, 0.15], [-0.152, 12.309, 0.089], [0.15, 0.089, 12.367]], "sites_fractional": [["O", 0.3248, 0.9911, 0.4771], ["O", 0.6074, 0.2864, 0.208], ["O", 0.8553, 0.99, 0.6061], ["Sr", 0.3881, 0.119, 0.8547], ["O", 0.409, 0.1691, 0.0766], ["O", 0.2875, 0.5542, 0.9085], ["Sr", 0.9436, 0.144, 0.7023], ["Sr", 0.5975, 0.9241, 0.3412], ["Sr", 0.041, 0.7975, 0.9456], ["O", 0.4568, 0.9782, 0.9742], ["Sr", 0.7778, 0.1678, 0.1696], ["O", 0.9361, 0.5451, 0.2833], ["O", 0.1813, 0.7532, 0.5783], ["Sr", 0.975, 0.8465, 0.6633], ["Sr", 0.3048, 0.8773, 0.0676], ["O", 0.1581, 0.1408, 0.2003], ["Ge", 0.706, 0.5153, 0.9581], ["Sr", 0.0398, 0.983, 0.176], ["O", 0.0764, 0.5403, 0.5745], ["O", 0.1784, 0.6443, 0.3871], ["Ge", 0.079, 0.1993, 0.3035], ["Ge", 0.5045, 0.0619, 0.0793], ["Sr", 0.5754, 0.7076, 0.1168], ["Sr", 0.5183, 0.3439, 0.0482], ["O", 0.2359, 0.7821, 0.8995], ["O", 0.644, 0.9766, 0.5293], ["Sr", 0.8103, 0.1746, 0.4636], ["O", 0.2012, 0.6035, 0.1207], ["O", 0.331, 0.4198, 0.098], ["O", 0.9509, 0.1363, 0.3014], ["Ge", 0.0941, 0.6641, 0.5046], ["O", 0.2002, 0.1776, 0.8773], ["O", 0.9675, 0.4321, 0.7968], ["O", 0.6906, 0.8257, 0.7024], ["Sr", 0.2318, 0.248, 0.0594], ["O", 0.4714, 0.2998, 0.8609], ["Ge", 0.2339, 0.5004, 0.033], ["O", 0.1253, 0.9821, 0.9885], ["O", 0.9825, 0.6823, 0.7973], ["Ge", 0.0981, 0.0718, 0.8806], ["O", 0.805, 0.568, 0.7095], ["O", 0.726, 0.8181, 0.2387], ["O", 0.934, 0.792, 0.136], ["Sr", 0.3025, 0.5788, 0.6032], ["Sr", 0.2909, 0.8198, 0.3941], ["Ge", 0.5356, 0.6311, 0.3945], ["Ge", 0.5944, 0.2213, 0.3344], ["O", 0.6577, 0.5293, 0.0918], ["O", 0.128, 0.4098, 0.9948], ["O", 0.4027, 0.2255, 0.6606], ["Sr", 0.6678, 0.2699, 0.7693], ["O", 0.5038, 0.5175, 0.3132], ["Sr", 0.4781, 0.3821, 0.4871], ["Sr", 0.4787, 0.0663, 0.57], ["O", 0.3213, 0.4281, 0.7199], ["O", 0.4715, 0.9859, 0.1994], ["Sr", 0.3235, 0.0921, 0.3072], ["Sr", 0.2207, 0.131, 0.5971], ["O", 0.43, 0.7325, 0.9943], ["O", 0.7162, 0.3752, 0.9338], ["O", 0.868, 0.3531, 0.1814], ["O", 0.5519, 0.4077, 0.674], ["Sr", 0.1288, 0.3722, 0.4819], ["Ge", 0.4322, 0.3472, 0.7334], ["O", 0.6779, 0.6212, 0.4027], ["O", 0.8088, 0.2575, 0.6414], ["O", 0.3029, 0.4415, 0.4582], ["O", 0.6362, 0.108, 0.0415], ["Sr", 0.7836, 0.7466, 0.8509], ["O", 0.6615, 0.3122, 0.4211], ["Ge", 0.9115, 0.5592, 0.8009], ["Sr", 0.6038, 0.6062, 0.6837], ["O", 0.8494, 0.5617, 0.94], ["Sr", 0.5283, 0.8706, 0.8294], ["O", 0.7207, 0.8279, 0.0157], ["O", 0.917, 0.3549, 0.4167], ["O", 0.9111, 0.8946, 0.8461], ["Sr", 0.697, 0.4551, 0.2724], ["Sr", 0.0792, 0.6917, 0.229], ["O", 0.6776, 0.0463, 0.7555], ["O", 0.4032, 0.7068, 0.763], ["Sr", 0.1508, 0.3629, 0.792], ["O", 0.9732, 0.1437, 0.8997], ["Sr", 0.892, 0.4254, 0.5982], ["O", 0.6321, 0.6049, 0.8808], ["O", 0.9777, 0.7381, 0.4801], ["O", 0.4816, 0.6133, 0.5259], ["O", 0.1139, 0.01, 0.7486], ["O", 0.4097, 0.9781, 0.7304], ["Sr", 0.9294, 0.3735, 0.9888], ["Ge", 0.3428, 0.6875, 0.893], ["Sr", 0.8393, 0.7049, 0.3537], ["Ge", 0.7183, 0.959, 0.6473], ["O", 0.0877, 0.2629, 0.6405], ["Ge", 0.9484, 0.4037, 0.2859], ["O", 0.4832, 0.7466, 0.3279], ["Sr", 0.7934, 0.021, 0.9238], ["O", 0.848, 0.9943, 0.1144], ["O", 0.678, 0.107, 0.3265], ["O", 0.0837, 0.3462, 0.2698], ["Sr", 0.3083, 0.5143, 0.2834], ["Ge", 0.8064, 0.8573, 0.1248], ["O", 0.1599, 0.1836, 0.4159], ["Sr", 0.2638, 0.8614, 0.7148], ["O", 0.1894, 0.865, 0.2315], ["O", 0.4659, 0.1942, 0.3932]]}, "run_times": ["r²SCAN and HSE06 on the channel's crystal in our DFT code (8 atoms): 26 s on 16 vCPUs (Intel Xeon).", "melt and quench of the insulator on the channel with PET-MAD, 10 runs (219 atoms): 464 to 1,565 s each on 16 vCPUs (AMD EPYC, Intel Xeon).", "r²SCAN relaxation of the stack in our DFT code, 10 runs (219 atoms): 166 to 361 s each on 16 vCPUs (AMD EPYC, Intel Xeon).", "melt, quench and vibrations of the glass with PET-MAD, on its energy's gradient, 6 runs (106 atoms): 3,938 to 4,047 s each on 4 vCPUs (AMD EPYC).", "r²SCAN relaxation of the glass in our DFT code, 6 runs (106 atoms): 134 to 615 s each on 16 vCPUs (AMD EPYC, Intel Xeon).", "levels of the glass in our DFT code, once with HSE06 and twice with dielectric-dependent PBE0, 6 runs (106 atoms): 355 to 1,009 s each on 16 vCPUs (AMD EPYC, Intel Xeon)."]}